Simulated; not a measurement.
{"formula": "Mg2AsN3", "space_group": "Cmc2_1", "property": "point defect", "of": {"defect": "Si on As's site"}, "method": {"name": "r²SCAN supercell at one k-point, searched from several starting structures in PBEsol, corrected for its size, and set against HSE06's band edges", "program": "VASP 6.6.1, with our DFT code for the band edges and the permittivity, and pydefect 0.10.1 for the correction", "known_error": "Twenty-four acceptors' levels were 0.26 eV from measured ones on average, and mostly too deep, and localised holes were up to 0.8 eV too deep; formation energies were 0.5 eV off for Schottky and Frenkel pairs, nearly all in halides, and a like calculation of neutral oxygen vacancies was 0.8 eV off."}, "notes": ["Charges from +1 to −1 were calculated, in a supercell of 72 atoms whose images lie 9.9 Å apart. There, at one mean-value k-point, away from Γ, VASP relaxed ten defect structures with PBEsol, and then, with r²SCAN, the best at each charge that the defect held. A relaxation stops, often at its first step in the second functional, once it is predicted to gain under 4 meV more in the first or 8 meV in the second, and that gain is counted. One that runs out of steps may have up to 50 meV left. The size correction (after Kumagai and Oba) uses a static permittivity of 7.6 to 10.5 by axis.", "The remaining notes are on the crystal's structure and ground state.", "The gap in r²SCAN is typically 20 to 30% too narrow, by our tests."], "caution": "Some of these results are doubtful; see the notes after them.", "structure": {"cell": {"a": 9.93, "b": 5.745, "c": 5.036}, "sites": [["Mg", "8b", 0.1661, 0.163, 0], ["As", "4a", 0, 0.3334, 0.5005], ["N", "4a", 0, 0.3675, 0.8674], ["N", "8b", 0.1494, 0.1884, 0.4138]], "relaxed_in": "r²SCAN", "starting_structure": "a calculated one, made by putting other elements into a structure from the Materials Project or the Crystallography Open Database and relaxing it with the learned potential PET-OMat"}, "values": {"host_band_gap_eV": 4.1, "stable_charges": [0, -1], "further_charges_may_be_stable": true, "transition_levels": [{"charges": "0/-1", "above_valence_band_eV": 1.2, "below_conduction_band_eV": 2.9, "kind": "hole localised at the defect"}], "formation_energy_with_fermi_level_at_valence_band_top_eV": {"+1": 1.93, "0": 1.33, "-1": 2.53}, "formation_energy_with_fermi_level_in_mid_gap_eV": 0.48, "growth_for_these_energies": {"chemical_potentials_from_elements_at_0_K_eV": {"Si": -3.33, "As": -0.05}, "in_equilibrium_with": ["solid MgAs₄ from the Materials Project", "solid Mg₃AsN from the Materials Project", "solid MgSiN₂ from the Materials Project"]}, "unpaired_electrons": {"0": 1, "-1": 0}, "capture_of_a_carrier": {"charge_before": 0, "captures": "electron", "zero_phonon_line_eV": 2.9, "relaxation_energy_eV": 0.65, "mean_phonon_energy_meV": 72, "huang_rhys_factor": 9.0, "classical_barrier_to_nonradiative_capture_eV": 1.95, "emission_peak_if_radiative_eV": 2.25, "emission_width_at_300_K_eV": 0.54}}, "ground_state": {"method": "r²SCAN", "program": "our DFT code", "energy_above_hull_meV_per_atom": 0, "magnetic_order": "none"}, "notes_on_the_results": {"notes": ["Aligned by the mean electrostatic potential, HSE06's valence-band top lies 0.63 eV below r²SCAN's, and its conduction-band bottom 0.19 eV above r²SCAN's, whose gap is 3.28 eV with the supercell's settings. Unless it is said below, a deep level stays put while those edges move, so its depth changes by that edge's shift.", "At the level (0/−1) the hole is localised on a pair of N that were 2.90 Å apart. Its energy is taken from the orbital that it empties, in the distorted cell with that orbital filled, since r²SCAN would spread it out, and moves with the valence-band top from r²SCAN to HSE06. It isn't known whether the defect can turn positive, since no starting structure put a second hole into the first one's distortion.", "At a charge of −1, it has 4 N at 1.71 to 1.80 Å, where As had 4 N at 1.76 to 1.86 Å. At a charge of 0 the defect has the localised hole. It is shared by two N, which close from 2.90 to 2.76 Å and hold 39% and 35% of its orbital.", "At a charge of +1 it or the atoms near it can rearrange, but the best such structure that was found misses being stable by 0.59 eV where it comes nearest: it has 4 N at 1.71 Å, where As had 4 N at 1.76 to 1.86 Å, and lies 0.3 Å off the site.", "By these energies the crystal can't form from N₂ at 1000 K and 1 bar (−1.03 eV for N), so the growth that needs the least of that gas is taken, whether or not it is the best.", "At a charge of 0 the defect can capture an electron from the conduction-band bottom, which frees 2.90 eV. The atoms then move, by 1.2 amu^½ Å in mass-weighted distance, and give 0.65 eV to phonons, so the emission peaks at 2.25 eV. Of that relaxation, 0.23 eV is the correction for the cell's size, mostly for the ions' polarisation beyond it. The motion and its forces are only those within the cell. By the forces that set off that motion, the phonons' mean energy is 72 meV, and so the Huang–Rhys factor is 9.0. That makes the band 0.51 eV wide at half its height in the cold, and 0.54 eV at 300 K. The two states' parabolas cross 1.9 eV up, which is the classical barrier to capture without light. Any error in HSE06's gap passes into these energies. Stiff modes rule the phonons' mean energy, so the Huang–Rhys factor is a lower bound. In our tests in GaN, this method's emission peaks were 0.15 to 0.9 eV too low.", "With the Fermi level less than 1.57 eV below the conduction-band bottom its energy is below zero, so it would form until it had pushed the Fermi level back.", "Only the nearest neighbours are listed, so longer bonds may be left out. HSE06 often makes so wide a gap too narrow, by a few tenths of an eV or, in the widest, by over 2 eV, so levels may lie further from one edge or both than is given, and one just inside the true gap may be missed. The edges' error also passes into the formation energies of charged states, and of those with a shallow or localised carrier."]}, "run_times": {"this_property": ["Our DFT code, r²SCAN single point (12 atoms, 72 k-points): 6 s on 4 vCPUs (Intel Xeon 6975P-C).", "Our DFT code, HSE06 single point with band energies (12 atoms, 36 k-points, bands at 3 k-points): 38 s on 16 vCPUs (Intel Xeon).", "Our DFT code, r²SCAN single point with band energies (12 atoms, 126 k-points, bands at 4 k-points): 8 s on 4 vCPUs (AMD EPYC 9R14).", "Our DFT code, r²SCAN DFPT Γ-point phonons, permittivity and Born charges with their ground state (12 atoms, 72 k-points, further k-points of its own for the field's response): 28 s on 16 vCPUs (AMD EPYC).", "pydefect, finite-size charge corrections, 15 runs: 2 to 4 s each on 4 vCPUs (Intel Xeon), summing to 36 s.", "Its runs, timed or not, include those on the perfect crystal, and any on an element, but not those behind its hull of competing phases."]}}